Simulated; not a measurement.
{"formula": "Ca2Pd5Cu2Ag", "space_group": "P4/mbm", "property": "plasma frequency and Fermi velocity", "method": {"name": "r²SCAN", "program": "The DFT code and BoltzTraP2 26.3.1", "known_error": "In our tests on 28 metals, its plasma frequencies missed the measured ones by 13% in the median and were mostly too high, most of all in the magnets Fe and FeSn, at 1.7 and 2.6 times the measured."}, "notes": ["BoltzTraP2 interpolated the bands from 432 irreducible k-points. The sums over the Fermi surface are at 300 K, without spin–orbit coupling. The plasma frequency is Drude's, unscreened. All electrons are taken to have one mean free path λ, which isn't calculated. Correlations that make electrons heavier are left out."], "structure": {"cell": {"a": 9.359, "c": 3.882}, "sites": [["Ca", "4g", 0.1772, 0.6772, 0], ["Pd", "2c", 0, 0.5, 0.5], ["Pd", "8j", 0.0672, 0.208, 0.5], ["Cu", "4g", 0.3796, 0.8796, 0], ["Ag", "2a", 0, 0, 0]], "relaxed_in": "r²SCAN", "starting_structure": "a calculated one from the Alexandria database"}, "values": {"plasma_frequency_eV": 3.44, "rms_fermi_velocity_1e5_m_per_s": 5.53, "resistivity_times_mean_free_path_1e-16_ohm_m2": 25.3, "lowest_plasma_frequency_eV": 2.9, "highest_plasma_frequency_eV": 4.31, "resistivity_times_mean_free_path_along_best_axis_1e-16_ohm_m2": 17.9, "resistivity_times_mean_free_path_along_worst_axis_1e-16_ohm_m2": 31.8}, "ground_state": {"method": "r²SCAN", "program": "dft", "energy_above_hull_meV_per_atom": 35, "magnetic_order": "none"}, "notes_on_the_results": {"notes": ["The plasma frequency is 2.90 eV in the ab plane and 4.31 along c, with a root mean square of 3.44. On their own k-mesh, these sums have 0.25 states per eV and atom at the Fermi level.", "The resistivity times λ is 31.8 × 10⁻¹⁶ Ω m² in the ab plane and 17.9 along c, with a harmonic mean of 25.3."]}, "run_times": {"this_property": ["r²SCAN single point with band energies, 7 runs (20 atoms, 126 k-points): from 17 s (bands at 36 k-points) to 1.9 min (bands at 320 k-points) on 16 vCPUs (Intel Xeon), summing to 8.5 min.", "BoltzTraP2, band interpolation and Boltzmann transport, 4 runs (20 atoms, 10 bands): from 4 s (36 irreducible k-points) to 8 s (432 irreducible k-points) on 4 vCPUs (AMD EPYC), summing to 23 s.", "Together these used 2.3 vCPU-hours."]}}